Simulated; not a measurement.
{"series": "Crystals of Fe with 2 ligands bound by 4 C and 1 P", "what_changes": "the ligands, or the crystal's form", "about": "These values are gathered from the members' own records, and the series may have further members that aren't given here. A pair of members is compared in the methods that have both. The methods disagree on it if two put it in opposite orders, each by more than any stated margin, and it's otherwise too close to tell if one is within that margin. Signs are counted likewise. A percentage is null where the mean size is within the margin. Agreement between methods doesn't show that they're right.", "quantities": [{"quantity": "the static energy of sublimation, in kJ/mol", "methods_and_checks": ["Plane-wave PAW DFT in VASP 6.6.1, at 520 eV, without spin–orbit coupling. rev-vdW-DF2 relaxed the crystal, with its cell and in its starting symmetry unless a mode at Γ proved clearly unstable, and the free molecule. r²SCAN-D4, r²SCAN+rVV10 and, in all but the dearest crystals, PBE0-D4 are single points on those structures. The compound is taken to stay this crystal and to evaporate whole: melting, other crystal forms, the loss of a ligand and decomposition weren't calculated, so a value doesn't show that it can be sublimed. In a check against measurements, rev-vdW-DF2 met our marks for enthalpies and temperatures, but missed our mark for changes between like compounds. They're mostly halides, carbonyls, cyclopentadienyls and β-diketonates, with no amide or alkoxide. Some vibrations, single points and gases' shapes were redone after its first scores. On 69 measured crystals the enthalpy's mean error was 13% in rev-vdW-DF2, 13% in r²SCAN-D4, 19% in r²SCAN+rVV10 and 11% in PBE0-D4, with biases of +8%, +3%, +17% and +3%. Part of that is the measurements', as two of one compound differ by 13% on average, in the 39 that have several. In rev-vdW-DF2 the change between 92 like pairs was off by 14 kJ/mol (81% of its mean size), with the right sign in 40 of the 53 changes of 10 kJ/mol or more. On 29, the kelvins at which a measured pressure is reached were off by 8%, 12%, 8% and 12%, in that order of methods, and the pressures by a mean 1.0, 1.6, 1.0 and 1.7 powers of ten. For the 16 metal-organics, hypothetical packings included, log10 of the calculated pressure over the measured one averaged +1.2, +1.9, +0.1 and +2.4, and 9 M(acac)3's entropies of sublimation were 12 to 20% too high, which r²SCAN+rVV10's high enthalpies offset. Hypothetical packings were off by 24% in 25 enthalpies and 15% in 6 temperatures, in rev-vdW-DF2. The worst temperature, ZrBr4's, was off by -44%."], "members": [{"member": "Fe(C12H20P)2 (C12H20P is CCc1[p-]c(CC)c(CC)c1CC) in C2/c, COD 7229607", "rev-vdW-DF2": 153.7, "r²SCAN-D4": 131.1, "r²SCAN+rVV10": 155.3, "PBE0-D4": 124.5}, {"member": "Fe(C16H28P)2 (C16H28P is CCCc1[p-]c(CCC)c(CCC)c1CCC) in P2_1/c, COD 7050917", "rev-vdW-DF2": 181.8, "r²SCAN-D4": 154.3, "r²SCAN+rVV10": 184.7, "PBE0-D4": 146.5}], "agreement": {"margin": 2.0, "all methods": {"on_each_member's_sign": {"agree": 2, "disagree": 0}, "on_each_pair's_order": {"agree": 1, "disagree": 0}}, "r²SCAN-D4 against rev-vdW-DF2": {"on_each_member's_sign": {"agree": 2, "disagree": 0}, "on_each_pair's_order": {"agree": 1, "disagree": 0}, "mean_difference": -25.0, "mean_absolute_difference_as_percent_of_the_mean_size": 14.9, "mean_absolute_difference_in_changes_between_members_as_percent_of_their_mean_size": 17.4}, "r²SCAN+rVV10 against rev-vdW-DF2": {"on_each_member's_sign": {"agree": 2, "disagree": 0}, "on_each_pair's_order": {"agree": 1, "disagree": 0}, "mean_difference": 2.25, "mean_absolute_difference_as_percent_of_the_mean_size": 1.3, "mean_absolute_difference_in_changes_between_members_as_percent_of_their_mean_size": 4.6}, "PBE0-D4 against rev-vdW-DF2": {"on_each_member's_sign": {"agree": 2, "disagree": 0}, "on_each_pair's_order": {"agree": 1, "disagree": 0}, "mean_difference": -32.2, "mean_absolute_difference_as_percent_of_the_mean_size": 19.2, "mean_absolute_difference_in_changes_between_members_as_percent_of_their_mean_size": 21.7}}}]}